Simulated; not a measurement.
{"subject": "A step of wet etching: the Si–N bond of Si(OH)₂–NH in the ring Si(OH)₂NH(SiH₂NH)₃, attacked in water by water, with 3 further water molecules", "context": "The cluster is a free molecule that stands for one site of silicon nitride, with no lattice to hold it. The etchant is met in rinses and every aqueous bath. Clusters and etchants are crossed systematically, so this needn't be a workable etch, and one step's rate isn't a film's etch rate.", "cluster_smiles": "O[Si:1]1(O)N[SiH2]N[SiH2]N[SiH2][NH:2]1", "etchant_smiles": "[OH2:3]", "numbered_atoms": "1 is the centre, 2 leaves it, and 3 or an atom like it attacks. Protons on N, O, S and halogens are free to move, so the names are of the starting forms.", "total_charge": 0, "method": {"search": "A learned potential (OrbMol-v2), with a correction for the solvent that we fitted to DFT, searched at random for the complexes, intermediates and saddles, with protons passing directly or by way of the other molecules. It kept only paths on which the named etchant breaks the named bond, though a water may bind the centre too, and which leave the cluster's other bonds whole. So an attack by another of the molecules, on another bond or on a capping group may be faster. Most of that search ran on a quicker network that we taught to copy the potential, which then refined the lowest. All structures are closed shells, so no path by way of radicals, or of the solid's own electrons and holes, was searched.", "structures_and_vibrations": "B3LYP-D4 in PySCF, in a C-PCM continuum of water with SMD's radii (but at least 2 Å for metals), then converged the lowest candidates, followed each saddle downhill to both its ends by relaxations in short steps, and gave the vibrations, by differences of its forces. Its basis is def2-SVP on H to F, and def2-TZVP on heavier atoms without the main groups' f functions, with diffuse functions on N, chalcogens and halogens. Every structure, vibration and energy here is from DFT or beyond. ", "energies": "Final energies are single points by PySCF, in the def2-TZVPD basis with density fitting, in SMD's continuum of water at 25 °C, with SMD18's radii for Br and I and at least 2 Å for each metal. Elements past Kr have def2's scalar-relativistic core potentials, and there is no other relativity, no spin–orbit coupling and no counterpoise correction. The second continuum is C-PCM, with 1.2 times the van der Waals radii (1.32 Å for H, and at least 2.4 Å for metals) and no surface tensions. The values in a vacuum are on the same structures. There most ions with two or more negative charges don't bind their last electrons, which only the basis holds in. CCSD(T) is a composite estimate of its basis limit in a vacuum, with ωB97M-V's solvation energy added: Hartree–Fock in quadruple zeta, MP2's correlation extrapolated from triple and quadruple zeta (both by PySCF), and Psi4's DLPNO-CCSD(T) less its local MP2 in triple zeta, with its normal cut-offs, but for a tight one on pairs and looser ones on triples. The bases are jun-cc-pV(n+d)Z for H, B to F and Al to Cl, cc-pwCVnZ for the d block, and aug-cc-pwCVnZ less its highest diffuse shell for the heavier p block, with core potentials from Cu on. The d block's outer cores and the heavier p block's d shells are correlated, and other cores are frozen. On 14 small reactions of ours, the local approximation was 0.014 eV (0.6% of their mean size) from canonical CCSD(T) on average, and at most 0.04 eV (3%), and bound every complex a little too weakly.", "charges_and_bond_orders": "Charges, Wiberg's bond orders (both in intrinsic atomic orbitals) and frontier levels are ωB97M-V's in SMD. Atoms are numbered by their lines in that point's own structure, and angles are in degrees.", "free_energies": "A free energy adds to each method's energy the zero-point and thermal terms of a rigid rotor and harmonic oscillator, with Grimme's free-rotor entropy for soft modes, at 1 mol/L. Each state is the lowest arrangement that was found for it, with no symmetry number or entropy of conformers, so values are for one bond. Changes of conformer and of hydrogen bonds, the moves of protons away from an intermediate's centre or within the reactants' and products' complexes, and a metal's uptake of water are all taken to be fast.", "barriers_and_rates": "The barrier is the largest rise in free energy along the path, from the separate reactants, their complex, or any intermediate that is reached before that rise's top. B3LYP-D4, with estimated thermal terms, judges which minima off the path are so reached. But where such a minimum seemed deep enough to raise the barrier, and its way in lay within about 30 kJ/mol of that top, ωB97M-V at 25 °C settles it for all methods. Every method's barrier is along the path that is lowest by ωB97M-V, which needn't be its own lowest. Rates are Eyring's, with no tunnelling or recrossing. The continuum is that of pure water at 25 °C at every temperature, which is a rough stand-in for a hot or concentrated bath, and its own entropy is counted in the energy. Bringing molecules together costs a gas's entropy here, so a barrier from the separate reactants probably grows too fast with temperature, by roughly 15 kJ/mol in 100 K, and these rates give no reliable activation energy."}, "known_errors": "These calculations missed their check against measurements, in every method. On 31 measured rates of molecules in water, ωB97M-V's barriers are 13 kJ/mol (17%) off on average, which is over a hundredfold in rate. It orders 49 of 53 clearly different pairs of molecules' rates rightly, but its differences are about as far off as the measured ones are large. Against 19 etch rates of Si, Ge and their compounds, each taken as one site's barrier, it's 27 kJ/mol (30%) off, and orders only 16 of 21 clear pairs rightly, so it doesn't predict selectivities. Its 22 activation energies are 30 kJ/mol (51%) too low on average. No molecule tested an oxidation, fluoride's attack on Si, or any bond of Si or Ge but Si–O, and nothing tested HfO₂, ZrO₂, a low-k film or any III–V compound but AlN. For Si–N bonds, ωB97M-V's barriers are 38 kJ/mol (40%) too low on average against six etch rates of silicon nitride, and they wrongly make it faster than silica in dilute HF. In our own tests, three new searches in place of the one, with an earlier and less thorough way of following them up, moved 102 barriers by 4 kJ/mol (6%) on average, 13 of them by over 10, and by at most 26. Converging and vibrating the structures again in a triple-zeta basis on every atom moved 21 smaller cases' barriers by 1.2 kJ/mol (1.4%) on average, and by at most 4. The forces leave out the grid's response. Adding it, on a finer grid, moved 34 structures' free energies by 0.3 kJ/mol on average (0.4% of a typical barrier), and by at most 3.", "separate_reactants": {"about": "The zero of every level is the cluster alone at 1 mol/L, and the etchant together with its waters at 13.8 mol/L, which is pure water's 55.3 shared among such clusters, each in the continuum.", "cluster": {"centre": "Si2", "centre's_charge": 1.86, "centre's_neighbours": [{"atoms": "Si2–N10", "group": "NH(Si), which leaves", "length_ang": 1.708, "bond_order": 0.78, "charge": -1.21, "hydrogen_bonds_accepted": 0}, {"atoms": "Si2–O1", "group": "OH", "length_ang": 1.645, "bond_order": 0.75, "charge": -0.91, "hydrogen_bonds_accepted": 0, "angle_from_the_leaving_atom": 106}, {"atoms": "Si2–O3", "group": "OH", "length_ang": 1.655, "bond_order": 0.71, "charge": -0.92, "hydrogen_bonds_accepted": 0, "angle_from_the_leaving_atom": 115}, {"atoms": "Si2–N4", "group": "NH(Si)", "length_ang": 1.714, "bond_order": 0.75, "charge": -1.21, "hydrogen_bonds_accepted": 0, "angle_from_the_leaving_atom": 109}], "highest_filled_eV": -9.544, "lowest_empty_eV": 0.787}, "etchant_with_its_waters": {"molecules": "4 H₂O", "highest_filled_eV": -11.552}}, "mechanism": "associative: the centre takes a new group, and the bond breaks afterwards", "lowest_path_found": [{"point": "the reactants' complex", "molecules": "Si₄H₁₂N₄O₂ + 4 H₂O", "free_energy_at_25_C_kJ_per_mol": {"ωB97M-V": 11.6, "PBE0-D3(BJ)": 6.0, "r²SCAN-D4": 6.3, "LC-ωPBE-D3(BJ)": 11.5, "ωB97M-V in C-PCM": 13.9}, "energy_without_thermal_terms_by_ωB97M-V_kJ_per_mol": -41.4, "centre": "Si2", "centre's_charge": 1.84, "centre's_neighbours": [{"atoms": "Si2–N10", "group": "NH(Si), which leaves", "length_ang": 1.711, "bond_order": 0.78, "charge": -1.2, "hydrogen_bonds_accepted": 0}, {"atoms": "Si2–O1", "group": "OH", "length_ang": 1.652, "bond_order": 0.72, "charge": -0.91, "hydrogen_bonds_accepted": 1, "angle_from_the_leaving_atom": 114}, {"atoms": "Si2–O3", "group": "OH", "length_ang": 1.637, "bond_order": 0.78, "charge": -0.93, "hydrogen_bonds_accepted": 0, "angle_from_the_leaving_atom": 108}, {"atoms": "Si2–N4", "group": "NH(Si)", "length_ang": 1.724, "bond_order": 0.73, "charge": -1.2, "hydrogen_bonds_accepted": 0, "angle_from_the_leaving_atom": 108}], "imaginary_modes_counted_as_real_per_cm": ["27i"]}, {"point": "saddle 1", "what": "Between the two ends of its descents, Si2–O14 forms.", "unstable_mode_per_cm": "85i", "that_mode_mostly_changes": ["Si2–O14"], "free_energy_at_25_C_kJ_per_mol": {"ωB97M-V": 61.3, "PBE0-D3(BJ)": 65.1, "r²SCAN-D4": 59.3, "LC-ωPBE-D3(BJ)": 64.3, "ωB97M-V in C-PCM": 64.2}, "energy_without_thermal_terms_by_ωB97M-V_kJ_per_mol": -0.5, "centre": "Si2", "centre's_charge": 1.8, "centre's_neighbours": [{"atoms": "Si2–N10", "group": "NH(Si), which leaves", "length_ang": 1.73, "bond_order": 0.74, "charge": -1.19, "hydrogen_bonds_accepted": 1}, {"atoms": "Si2–O1", "group": "OH", "length_ang": 1.665, "bond_order": 0.73, "charge": -0.91, "hydrogen_bonds_accepted": 0, "angle_from_the_leaving_atom": 116}, {"atoms": "Si2–O3", "group": "OH", "length_ang": 1.695, "bond_order": 0.63, "charge": -0.89, "hydrogen_bonds_accepted": 0, "angle_from_the_leaving_atom": 100}, {"atoms": "Si2–N4", "group": "NH(Si)", "length_ang": 1.719, "bond_order": 0.76, "charge": -1.18, "hydrogen_bonds_accepted": 0, "angle_from_the_leaving_atom": 118}, {"atoms": "Si2–O14", "group": "OH₂", "length_ang": 2.336, "bond_order": 0.19, "charge": -0.75, "hydrogen_bonds_accepted": 0, "angle_from_the_leaving_atom": 82}]}, {"point": "intermediate 1", "what": "an adduct", "molecules": "Si₄H₁₄N₄O₃ + 3 H₂O", "free_energy_at_25_C_kJ_per_mol": {"ωB97M-V": 58.5, "PBE0-D3(BJ)": 61.1, "r²SCAN-D4": 55.2, "LC-ωPBE-D3(BJ)": 60.3, "ωB97M-V in C-PCM": 60.6}, "energy_without_thermal_terms_by_ωB97M-V_kJ_per_mol": -4.6, "centre": "Si2", "centre's_charge": 1.79, "centre's_neighbours": [{"atoms": "Si2–N10", "group": "NH(Si), which leaves", "length_ang": 1.737, "bond_order": 0.73, "charge": -1.18, "hydrogen_bonds_accepted": 1}, {"atoms": "Si2–O1", "group": "OH", "length_ang": 1.666, "bond_order": 0.73, "charge": -0.91, "hydrogen_bonds_accepted": 0, "angle_from_the_leaving_atom": 118}, {"atoms": "Si2–O3", "group": "OH", "length_ang": 1.719, "bond_order": 0.57, "charge": -0.88, "hydrogen_bonds_accepted": 0, "angle_from_the_leaving_atom": 94}, {"atoms": "Si2–N4", "group": "NH(Si)", "length_ang": 1.721, "bond_order": 0.76, "charge": -1.18, "hydrogen_bonds_accepted": 0, "angle_from_the_leaving_atom": 119}, {"atoms": "Si2–O14", "group": "OH₂", "length_ang": 2.157, "bond_order": 0.27, "charge": -0.72, "hydrogen_bonds_accepted": 0, "angle_from_the_leaving_atom": 87}], "imaginary_modes_counted_as_real_per_cm": ["14i"]}, {"point": "saddle 2", "what": "Between the two ends of its descents, H29 moves from O12 to O13, H32 moves from O13 to N10 and H33 moves from O14 to O12.", "unstable_mode_per_cm": "556i", "that_mode_mostly_changes": ["O13–H29", "O12–H29"], "free_energy_at_25_C_kJ_per_mol": {"ωB97M-V": 87.3, "PBE0-D3(BJ)": 79.0, "r²SCAN-D4": 69.2, "LC-ωPBE-D3(BJ)": 82.5, "ωB97M-V in C-PCM": 89.8}, "energy_without_thermal_terms_by_ωB97M-V_kJ_per_mol": 23.1, "centre": "Si2", "centre's_charge": 1.78, "centre's_neighbours": [{"atoms": "Si2–N10", "group": "NH(Si), which leaves", "length_ang": 1.765, "bond_order": 0.68, "charge": -1.17, "hydrogen_bonds_accepted": 1}, {"atoms": "Si2–O1", "group": "OH", "length_ang": 1.694, "bond_order": 0.69, "charge": -0.92, "hydrogen_bonds_accepted": 0, "angle_from_the_leaving_atom": 119}, {"atoms": "Si2–O3", "group": "OH", "length_ang": 1.81, "bond_order": 0.47, "charge": -0.86, "hydrogen_bonds_accepted": 0, "angle_from_the_leaving_atom": 88}, {"atoms": "Si2–N4", "group": "NH(Si)", "length_ang": 1.741, "bond_order": 0.74, "charge": -1.18, "hydrogen_bonds_accepted": 0, "angle_from_the_leaving_atom": 121}, {"atoms": "Si2–O14", "group": "OH", "length_ang": 1.821, "bond_order": 0.51, "charge": -0.86, "hydrogen_bonds_accepted": 1, "angle_from_the_leaving_atom": 90}], "other_changing_bonds": [{"atoms": "N10–H32", "length_ang": 1.788, "bond_order": 0.11}, {"atoms": "O12–H29", "length_ang": 1.162, "bond_order": 0.47}, {"atoms": "O12–H33", "length_ang": 1.06, "bond_order": 0.6}, {"atoms": "O13–H29", "length_ang": 1.266, "bond_order": 0.37}, {"atoms": "O14–H33", "length_ang": 1.453, "bond_order": 0.24}]}, {"point": "intermediate 2", "what": "an adduct", "molecules": "Si₄H₁₄N₄O₃ + 3 H₂O", "free_energy_at_25_C_kJ_per_mol": {"ωB97M-V": 39.6, "PBE0-D3(BJ)": 42.1, "r²SCAN-D4": 36.5, "LC-ωPBE-D3(BJ)": 38.2, "ωB97M-V in C-PCM": 46.8}, "energy_without_thermal_terms_by_ωB97M-V_kJ_per_mol": -26.6, "centre": "Si2", "centre's_charge": 1.8, "centre's_neighbours": [{"atoms": "Si2–N10", "group": "NH₂(Si), which leaves", "length_ang": 2.041, "bond_order": 0.39, "charge": -0.93, "hydrogen_bonds_accepted": 0}, {"atoms": "Si2–O1", "group": "OH", "length_ang": 1.695, "bond_order": 0.67, "charge": -0.88, "hydrogen_bonds_accepted": 1, "angle_from_the_leaving_atom": 84}, {"atoms": "Si2–O3", "group": "OH", "length_ang": 1.744, "bond_order": 0.6, "charge": -0.91, "hydrogen_bonds_accepted": 1, "angle_from_the_leaving_atom": 171}, {"atoms": "Si2–N4", "group": "NH(Si)", "length_ang": 1.735, "bond_order": 0.76, "charge": -1.18, "hydrogen_bonds_accepted": 0, "angle_from_the_leaving_atom": 91}, {"atoms": "Si2–O11", "group": "OH", "length_ang": 1.689, "bond_order": 0.66, "charge": -0.87, "hydrogen_bonds_accepted": 1, "angle_from_the_leaving_atom": 82}]}, {"point": "saddle 3", "what": "Between the two ends of its descents, Si2–N10 breaks.", "unstable_mode_per_cm": "164i", "that_mode_mostly_changes": ["Si2–N10"], "free_energy_at_25_C_kJ_per_mol": {"ωB97M-V": 40.4, "PBE0-D3(BJ)": 44.0, "r²SCAN-D4": 39.2, "LC-ωPBE-D3(BJ)": 43.2, "ωB97M-V in C-PCM": 47.9}, "energy_without_thermal_terms_by_ωB97M-V_kJ_per_mol": -17.1, "centre": "Si2", "centre's_charge": 1.84, "centre's_neighbours": [{"atoms": "Si2–N10", "group": "NH₂(Si), which leaves", "length_ang": 2.376, "bond_order": 0.22, "charge": -0.98, "hydrogen_bonds_accepted": 0}, {"atoms": "Si2–O1", "group": "OH", "length_ang": 1.648, "bond_order": 0.73, "charge": -0.92, "hydrogen_bonds_accepted": 0, "angle_from_the_leaving_atom": 80}, {"atoms": "Si2–O3", "group": "OH", "length_ang": 1.667, "bond_order": 0.72, "charge": -0.91, "hydrogen_bonds_accepted": 0, "angle_from_the_leaving_atom": 78}, {"atoms": "Si2–N4", "group": "NH(Si)", "length_ang": 1.725, "bond_order": 0.76, "charge": -1.19, "hydrogen_bonds_accepted": 0, "angle_from_the_leaving_atom": 87}, {"atoms": "Si2–O14", "group": "OH", "length_ang": 1.725, "bond_order": 0.62, "charge": -0.89, "hydrogen_bonds_accepted": 1, "angle_from_the_leaving_atom": 175}]}, {"point": "the products' complex", "molecules": "Si₄H₁₄N₄O₃ + 3 H₂O", "free_energy_at_25_C_kJ_per_mol": {"ωB97M-V": -9.5, "PBE0-D3(BJ)": -15.6, "r²SCAN-D4": -20.4, "LC-ωPBE-D3(BJ)": -8.7, "ωB97M-V in C-PCM": -8.9}, "energy_without_thermal_terms_by_ωB97M-V_kJ_per_mol": -67.4, "centre": "Si2", "centre's_charge": 1.89, "centre's_neighbours": [{"atoms": "Si2–N10", "group": "NH₂(Si), which leaves", "length_ang": 3.82, "bond_order": 0, "charge": -1.0, "hydrogen_bonds_accepted": 1}, {"atoms": "Si2–O1", "group": "OH", "length_ang": 1.639, "bond_order": 0.74, "charge": -0.93, "hydrogen_bonds_accepted": 1}, {"atoms": "Si2–O3", "group": "OH", "length_ang": 1.623, "bond_order": 0.79, "charge": -0.94, "hydrogen_bonds_accepted": 0}, {"atoms": "Si2–N4", "group": "NH(Si)", "length_ang": 1.718, "bond_order": 0.75, "charge": -1.21, "hydrogen_bonds_accepted": 0}, {"atoms": "Si2–O14", "group": "OH", "length_ang": 1.658, "bond_order": 0.71, "charge": -0.89, "hydrogen_bonds_accepted": 1}]}], "barrier": {"at_25_C_kJ_per_mol": {"ωB97M-V": 87.3, "PBE0-D3(BJ)": 79.0, "r²SCAN-D4": 69.2, "LC-ωPBE-D3(BJ)": 82.5, "ωB97M-V in C-PCM": 89.8}, "range_over_the_methods_kJ_per_mol": 20.6, "that_range_as_percent_of_ωB97M-V's_barrier": 24, "by_ωB97M-V_it_runs": "from the separate reactants to saddle 2", "its_parts_by_ωB97M-V_kJ_per_mol": {"energy_in_a_vacuum": 26.6, "the_continuum": -3.4, "zero_point_energy": 7.6, "thermal_enthalpy": -9.1, "minus_T_times_entropy": 65.6}, "the_same_rise_by_the_structures'_B3LYP-D4_kJ_per_mol": 93.5}, "rates": [{"celsius": 25, "barrier_by_ωB97M-V_kJ_per_mol": 87.3, "log10_of_the_rate_per_second_in_pure_water": {"ωB97M-V": -2.5, "PBE0-D3(BJ)": -1.1, "r²SCAN-D4": 0.7, "LC-ωPBE-D3(BJ)": -1.7, "ωB97M-V in C-PCM": -2.9}}, {"celsius": 80, "barrier_by_ωB97M-V_kJ_per_mol": 99.5, "log10_of_the_rate_per_second_in_pure_water": {"ωB97M-V": -1.9, "PBE0-D3(BJ)": -0.6, "r²SCAN-D4": 0.8, "LC-ωPBE-D3(BJ)": -1.1, "ωB97M-V in C-PCM": -2.2}}, {"celsius": 160, "barrier_by_ωB97M-V_kJ_per_mol": 117.5, "log10_of_the_rate_per_second_in_pure_water": {"ωB97M-V": -1.2, "PBE0-D3(BJ)": -0.2, "r²SCAN-D4": 1.0, "LC-ωPBE-D3(BJ)": -0.6, "ωB97M-V in C-PCM": -1.5}}], "net_reaction": {"about": "That bond's reaction with the neutral reagent, between separate molecules in the continuum with no explicit water, each at 1 mol/L but for water, which is pure. Against eight measured equilibria, ωB97M-V's net reactions are 28 kJ/mol (109%) too favourable for the four in which HF replaces a borate's OH, and 6 (47%) off on average for the rest.", "smiles": "O + O[Si]1(O)N[SiH2]N[SiH2]N[SiH2]N1 >> N[SiH2]N[SiH2]N[SiH2]N[Si](O)(O)O", "free_energy_at_25_C_kJ_per_mol": {"ωB97M-V": -14.1, "PBE0-D3(BJ)": -19.0, "r²SCAN-D4": -24.1, "LC-ωPBE-D3(BJ)": -12.3, "CCSD(T)": -13.2, "ωB97M-V in C-PCM": -15.2}, "energy_without_thermal_terms_by_ωB97M-V_kJ_per_mol": -52.4}, "other_saddles_or_held_points": {"about": "These are the structures' own B3LYP-D4 energies, with no thermal terms, above the reactants' complex. None is on the paths above.", "list": [{"between": ["intermediate 2", "an adduct"], "is_a_saddle": true, "energy_kJ_per_mol": 72.4, "changing_bonds_ang": ["N–H 1.46", "O–H 1.11"]}, {"between": ["intermediate 1", "an adduct"], "is_a_saddle": true, "energy_kJ_per_mol": 84.5, "changing_bonds_ang": ["O–H 1.50", "O–H 1.25", "O–H 1.04", "O–H 1.17", "O–H 1.04", "O–H 1.49"]}, {"between": ["the reactants' complex", "intermediate 2"], "is_a_saddle": true, "energy_kJ_per_mol": 95.2, "changing_bonds_ang": ["Si–O 2.33", "O–H 1.56"]}, {"between": ["the reactants' complex", "an adduct"], "is_a_saddle": true, "energy_kJ_per_mol": 99.5, "changing_bonds_ang": ["O–H 1.21", "Si–O 1.90", "O–H 1.22", "O–H 1.55", "O–H 1.03"]}]}, "starts_in_the_search": 10372, "series": ["Si(OH)₂ in a ring of NH and SiH₂, in which what changes is the ring's size", "Si(OH)₂–NH in the ring Si(OH)₂NH(SiH₂NH)₃ with each etchant"], "structures_ang": {"the separate cluster": ["O -1.517 -2.565 1.711", "Si -0.863 -1.214 1.038", "O -0.371 -0.278 2.311", "N 0.522 -1.496 0.069", "Si 2.095 -0.783 0.196", "N 1.982 0.932 0.028", "Si 1.036 1.786 -1.146", "N -0.671 1.813 -0.865", "Si -1.829 0.583 -1.235", "N -2.094 -0.518 0.079", "H -0.992 -3.049 2.367", "H -0.110 0.636 2.122", "H 0.406 -2.160 -0.698", "H 2.757 -1.037 1.498", "H 2.887 -1.416 -0.888", "H 2.476 1.496 0.721", "H 1.216 1.107 -2.451", "H 1.536 3.179 -1.173", "H -0.978 2.491 -0.162", "H -3.153 1.175 -1.542", "H -1.289 -0.119 -2.422", "H -3.048 -0.562 0.442"], "the reactants' complex": ["O 1.126 1.237 -0.338", "Si 1.253 -0.337 -0.821", "O 2.440 -0.389 -1.947", "N -0.286 -0.809 -1.438", "Si -1.826 -0.035 -1.376", "N -2.437 -0.112 0.254", "Si -2.314 -1.537 1.261", "N -0.760 -1.737 1.970", "Si 0.630 -2.500 1.289", "N 1.680 -1.416 0.436", "O 0.744 3.070 -2.349", "O -0.605 1.775 1.615", "O 0.343 0.433 3.855", "O 2.187 1.402 -3.978", "H 0.539 1.460 0.441", "H 2.391 0.247 -2.706", "H 0.839 2.462 -1.575", "H -1.767 1.397 -1.754", "H -2.695 -0.757 -2.340", "H -3.277 0.450 0.424", "H -2.569 -2.759 0.460", "H -3.345 -1.374 2.312", "H -0.534 -1.065 2.714", "H 0.102 -3.560 0.395", "H 1.467 -3.104 2.354", "H 0.115 0.785 4.730", "H 3.020 1.833 -4.223", "H -0.201 3.039 -2.567", "H -0.289 1.335 2.437", "H -1.307 1.184 1.264", "H 1.672 2.092 -3.489", "H 1.311 0.367 3.858", "H -0.289 -1.697 -1.944", "H 2.643 -1.379 0.773"], "saddle 1": ["O 1.571 1.527 2.641", "Si 0.855 0.875 1.287", "O 1.975 1.229 0.065", "N 0.934 -0.821 1.019", "Si 1.880 -1.553 -0.222", "N 1.361 -1.150 -1.845", "Si 1.121 0.372 -2.671", "N -0.278 1.236 -2.148", "Si -0.505 2.423 -0.913", "N -0.523 1.727 0.680", "O -1.380 -2.109 -1.836", "O -2.336 -1.684 2.393", "O -2.520 -0.427 0.019", "O -0.635 0.334 3.003", "H 2.485 1.818 2.504", "H 2.371 2.108 0.010", "H 0.263 -1.427 1.484", "H 3.324 -1.267 -0.042", "H 1.689 -3.022 -0.104", "H 1.650 -1.876 -2.509", "H 2.286 1.280 -2.620", "H 0.903 -0.038 -4.083", "H -1.152 0.809 -2.462", "H -1.832 3.055 -1.107", "H 0.553 3.450 -1.065", "H -1.229 2.053 1.338", "H -0.433 -1.826 -1.829", "H -1.367 -3.036 -1.553", "H -2.510 -1.290 1.496", "H -3.186 -1.655 2.857", "H -2.120 -1.032 -0.651", "H -1.821 0.234 0.211", "H -1.269 -0.418 2.859", "H -0.126 0.099 3.793"], "intermediate 1": ["O 1.784 1.545 2.403", "Si 0.816 0.774 1.288", "O 1.785 1.122 -0.089", "N 0.946 -0.924 1.039", "Si 1.916 -1.546 -0.244", "N 1.349 -1.145 -1.849", "Si 1.185 0.400 -2.653", "N -0.183 1.341 -2.184", "Si -0.455 2.422 -0.862", "N -0.572 1.622 0.679", "O -1.377 -2.102 -1.880", "O -2.191 -1.581 2.446", "O -2.530 -0.490 0.016", "O -0.376 0.258 3.009", "H 1.568 1.413 3.336", "H 2.539 1.718 0.003", "H 0.380 -1.589 1.560", "H 3.347 -1.193 -0.074", "H 1.816 -3.030 -0.167", "H 1.568 -1.887 -2.520", "H 2.422 1.212 -2.635", "H 0.932 0.009 -4.069", "H -1.027 1.124 -2.717", "H -1.786 3.044 -1.095", "H 0.561 3.502 -0.865", "H -1.320 1.911 1.307", "H -0.440 -1.787 -1.846", "H -1.336 -3.037 -1.627", "H -2.420 -1.252 1.533", "H -3.013 -1.531 2.956", "H -2.145 -1.092 -0.666", "H -1.835 0.190 0.166", "H -0.812 1.006 3.447", "H -1.097 -0.425 2.855"], "saddle 2": ["O 1.672 1.635 2.327", "Si 0.588 0.709 1.412", "O 1.535 1.090 -0.082", "N 0.939 -0.964 1.084", "Si 1.962 -1.411 -0.221", "N 1.337 -1.074 -1.822", "Si 1.194 0.488 -2.593", "N -0.198 1.428 -2.199", "Si -0.527 2.404 -0.812", "N -0.791 1.509 0.655", "O -1.319 -2.127 -1.689", "O -2.394 -1.185 2.380", "O -2.553 -0.552 0.052", "O -0.440 0.314 2.863", "H 1.418 1.754 3.252", "H 2.309 1.655 0.039", "H 0.498 -1.700 1.629", "H 3.357 -0.923 -0.069", "H 2.046 -2.904 -0.186", "H 1.554 -1.814 -2.493", "H 2.444 1.281 -2.522", "H 1.003 0.132 -4.031", "H -0.956 1.375 -2.880", "H -1.836 3.060 -1.108", "H 0.459 3.504 -0.660", "H -1.525 1.855 1.274", "H -0.402 -1.748 -1.720", "H -1.203 -3.049 -1.412", "H -2.521 -0.978 1.244", "H -2.123 -2.110 2.500", "H -2.121 -1.202 -0.576", "H -1.900 0.209 0.129", "H -1.564 -0.579 2.640", "H 0.060 -0.080 3.593"], "intermediate 2": ["O -1.977 0.779 0.427", "Si -0.847 -0.158 -0.419", "O -1.871 -0.458 -1.798", "N -0.673 -1.818 0.056", "Si -0.264 -2.641 1.510", "N 1.454 -2.829 1.619", "Si 2.608 -2.681 0.344", "N 2.656 -1.033 -0.190", "Si 2.210 0.315 0.758", "N 0.428 0.451 1.054", "O 0.273 0.639 -1.401", "O -2.494 2.054 -2.942", "O -0.340 3.407 -1.543", "O -1.677 3.481 0.916", "H -2.851 0.783 0.009", "H -2.647 -1.013 -1.637", "H -1.067 -2.448 -0.643", "H -0.712 -1.880 2.707", "H -0.969 -3.948 1.493", "H 1.821 -3.168 2.510", "H 2.297 -3.499 -0.854", "H 3.899 -3.135 0.916", "H 2.636 -0.889 -1.200", "H 2.603 1.583 0.119", "H 2.808 0.184 2.103", "H 0.217 1.449 1.170", "H 0.160 0.048 1.959", "H 0.113 0.502 -2.347", "H -1.807 2.604 -2.512", "H -2.333 1.152 -2.584", "H -0.768 3.560 -0.671", "H 0.030 2.503 -1.459", "H -1.108 3.596 1.692", "H -1.807 2.506 0.838"], "saddle 3": ["O -1.558 0.143 1.410", "Si -0.643 -1.187 1.080", "O -0.452 -2.208 2.383", "N 0.588 -1.178 -0.129", "Si 2.299 -1.031 -0.189", "N 2.748 0.630 -0.388", "Si 1.712 1.952 -0.788", "N 0.584 2.223 0.490", "Si 0.854 1.790 2.131", "N 0.868 0.047 2.436", "O -2.606 -0.887 -2.115", "O -0.152 -0.762 -3.422", "O -2.918 1.377 -0.620", "O -1.839 -2.060 0.195", "H 1.804 -0.363 2.491", "H -1.039 -2.979 2.356", "H 0.207 -1.458 -1.036", "H 2.772 -1.848 -1.336", "H 2.940 -1.560 1.042", "H 3.749 0.835 -0.394", "H 2.617 3.106 -1.019", "H 0.906 1.736 -2.019", "H -0.396 2.267 0.209", "H -0.199 2.371 2.989", "H 2.185 2.321 2.515", "H 0.423 -0.177 3.330", "H -3.363 -1.332 -2.526", "H -2.874 0.648 -1.285", "H -1.036 -0.798 -2.991", "H 0.250 0.050 -3.078", "H -2.062 0.563 0.671", "H -2.409 2.104 -1.008", "H -2.400 -1.394 -1.285", "H -1.559 -2.940 -0.099"], "the products' complex": ["O -1.744 0.191 0.670", "Si -1.192 -1.336 0.450", "O -0.677 -1.905 1.879", "N 0.022 -1.458 -0.759", "Si 1.729 -1.199 -0.718", "N 2.178 0.450 -1.079", "Si 2.197 1.753 0.075", "N 1.001 1.430 1.267", "Si 1.178 1.191 2.962", "N 1.137 -0.511 3.363", "O 0.008 1.265 -2.912", "O -3.866 -0.940 -2.193", "O -2.428 1.378 -1.620", "O -2.504 -2.213 -0.062", "H 1.977 -1.040 3.115", "H -0.027 -1.372 2.438", "H -0.361 -1.456 -1.708", "H 2.377 -2.023 -1.764", "H 2.195 -1.594 0.629", "H 2.843 0.545 -1.852", "H 3.492 1.870 0.792", "H 1.955 3.012 -0.673", "H 0.043 1.285 0.925", "H 0.042 1.785 3.705", "H 2.455 1.833 3.360", "H 0.915 -0.719 4.340", "H 0.304 2.100 -3.305", "H -2.954 0.621 -1.968", "H -3.639 -1.399 -3.016", "H -3.441 -1.470 -1.483", "H -2.004 0.698 -0.152", "H -1.577 1.360 -2.120", "H 0.725 1.010 -2.287", "H -2.360 -3.142 -0.297"]}, "run_times": ["search by a learned potential (OrbMol-v2) plus a model of solvation (34 atoms): 842 s on 32 vCPUs (Intel Xeon).", "convergence of saddles, with the descents to their ends, by B3LYP-D4 in C-PCM water, in PySCF, 8 runs (34 atoms): 670 to 1,584 s each on 16 vCPUs (AMD EPYC, Intel Xeon).", "relaxation of the lowest candidates by B3LYP-D4 in C-PCM water, in PySCF, 6 runs (34 atoms): 91 to 823 s each on 16 vCPUs (AMD EPYC, Intel Xeon).", "vibrations by B3LYP-D4 in C-PCM water, in PySCF, 7 runs (34 atoms): 1,133 to 1,533 s each on 32 vCPUs (AMD EPYC).", "def2-TZVPD single points in PySCF, in four functionals in SMD water, and in ωB97M-V also in C-PCM and a vacuum, 13 runs (34 atoms): 817 to 1,143 s each on 8 vCPUs (AMD EPYC, Intel Xeon).", "search by a learned potential (OrbMol-v2) plus a model of solvation, 3 runs (12 to 25 atoms): 130 to 425 s each on 16 vCPUs (AMD EPYC).", "relaxation of the lowest candidates by B3LYP-D4 in C-PCM water, in PySCF, 2 runs (22 to 25 atoms): 275 to 413 s each on 8 vCPUs (AMD EPYC).", "vibrations by B3LYP-D4 in C-PCM water, in PySCF, 2 runs (22 to 25 atoms): 524 to 921 s each on 16 vCPUs (AMD EPYC, Intel Xeon).", "relaxation of the lowest candidates by B3LYP-D4 in C-PCM water, in PySCF, 2 runs (3 to 12 atoms): 17 to 133 s each on 4 vCPUs (AMD EPYC).", "vibrations by B3LYP-D4 in C-PCM water, in PySCF, 2 runs (3 to 12 atoms): 7 to 235 s each on 4 vCPUs (AMD EPYC, Intel Xeon).", "search by a learned potential (OrbMol-v2) plus a model of solvation (3 atoms): 10 s on 4 vCPUs (AMD EPYC).", "def2-TZVPD single points in PySCF, in four functionals in SMD water, and in ωB97M-V also in C-PCM and a vacuum, 4 runs (3 to 25 atoms): 18 to 646 s each on 4 vCPUs (AMD EPYC)."]}